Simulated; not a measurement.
{"formula": "V4O5(AsO4)2", "space_group": "P1", "property": "altermagnetism and spin splitting", "method": {"name": "r²SCAN", "program": "dft", "known_error": "Its classing of a given order agreed with a second analysis for all 137 antiferromagnets in our tests, so it is as sure as the calculated order and structure."}, "notes": ["These values belong to the calculated collinear order, which may well not be the real one, and another order would have others.", "In the calculated order, spins are opposed in all of the V2–V4 pairs at 3.01 Å and in none of the V1–V4 pairs at 3.10 Å. An element's sites are numbered as they come in the structure. The real crystal's pattern can be another.", "The remaining notes are on the crystal's structure and ground state.", "r²SCAN can choose the wrong magnetic order, or give one to a crystal that really has none."], "caution": "The crystal's structure or ground state is in some doubt; see the notes after the results.", "values": {"is_altermagnet": false, "largest_spin_moment_within_a_sphere_μB": 0.82}, "structure": {"cell": {"a": 4.938, "b": 4.955, "c": 8.803, "alpha": 79.54, "beta": 89.58, "gamma": 80.66}, "sites": [["V", "1a", 0, 0, 0], ["V", "1a", 0.1971, 0.1664, 0.3865], ["V", "1a", 0.4942, 0.2846, 0.7416], ["V", "1a", 0.7703, 0.8267, 0.3251], ["As", "1a", 0.5175, 0.4963, 0.0959], ["As", "1a", 0.952, 0.7339, 0.685], ["O", "1a", 0.0302, 0.039, 0.2126], ["O", "1a", 0.1922, 0.619, 0.0416], ["O", "1a", 0.2384, 0.1371, 0.895], ["O", "1a", 0.2866, 0.6481, 0.7305], ["O", "1a", 0.3799, 0.2028, 0.5835], ["O", "1a", 0.4669, 0.8062, 0.4063], ["O", "1a", 0.5186, 0.266, 0.2646], ["O", "1a", 0.6775, 0.7675, 0.1193], ["O", "1a", 0.6867, 0.326, 0.9636], ["O", "1a", 0.7923, 0.9296, 0.8109], ["O", "1a", 0.8051, 0.4628, 0.6663], ["O", "1a", 0.9364, 0.9455, 0.5045], ["O", "1a", 0.9975, 0.4849, 0.3652]], "relaxed_in": "r²SCAN", "starting_structure": "a calculated one from the Materials Project"}, "ground_state": {"method": "r²SCAN", "program": "dft", "energy_above_hull_meV_per_atom": 22, "magnetic_order": "antiferromagnetic", "kind_of_order_is_decided_in_this_method": false}, "notes_on_the_results": {"notes": ["It isn't an altermagnet, since a translation takes one spin's atoms to the other's, which makes the two spins' bands the same at every k-point. None of the orders that were searched is one.", "The remaining notes are on the crystal's structure and ground state.", "The magnetic order is undecided, since the lowest states are too close to rank with confidence.", "The gap depends on the order: in r²SCAN and on the same k-points, another state, with a net moment of 4.0 μB per formula unit, has a gap that is 0.09 eV narrower.", "Without a U, the gap in r²SCAN of a compound with moments on an open d shell can be several times too narrow."]}}